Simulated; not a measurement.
{"defect": "a regular Si atom, as a place where a carrier may trap itself", "place": "1.9 Å into the amorphous SiO₂ from interface 2, the C face, (000-1), of 4H-SiC under SiO₂", "stack": "SiO₂ on the polar faces of 4H-SiC (model 3)", "series": ["regular sites of one stack as traps, in a stack of SiO₂ on the polar faces of 4H-SiC (model 3)"], "model": "The clean cell has 280 atoms and is 11.1 × 11.1 Å in the plane. It repeats 15 Å of 4H-SiC and 12 Å of amorphous SiO₂, with no vacuum. In the plane the 4H-SiC has r²SCAN's lattice constant (a = 3.078 Å). The film is one small, fully bonded network of about 2.2 g/cm³, which stands in for the glass. Interface 1 has 11 Si–O bonds to the film, with one C adatom on a hollow between three Si (the H3 site). Interface 2 has six C–Si and three C–O bonds to the film. The cell is one of 48 networks that were annealed by switching bonds under a model of springs, with eight H atoms on chosen sorts of site. The learned potential PET-MAD relaxed the lowest, and r²SCAN chose among eight for a low energy, a clean gap, a small field in the channel and a usual density. The cell was aged until 47 anneals and pushes with PET-MAD proposed nothing that r²SCAN put 0.01 eV lower. r²SCAN then relaxed its atoms and its period. A real interface has many local structures, and this is only one.", "method": "Plane-wave PAW DFT in our DFT code, with waves that fade out about a cutoff of 510 eV and end at 561, the one k-point (¼, ¼, ¼) and 0.01 eV of Gaussian smearing. The meta-GGA r²SCAN and the screened hybrid HSE06 each relaxed all the atoms, at a fixed lattice. The learned potential PET-MAD, which knows no charge, relaxed 40 starts near this site and proposed 10 forms. Rough neutral single points, and then the relaxed states' orbitals, suggested which charges could be stable with the Fermi level between about -1.6 and 4.7 eV on HSE06's scale below. No charge past ±4 was tried, nor past ±2 in a cell that differs from the clean one only by an O atom or an added H. r²SCAN relaxed the likeliest forms, and some that were built by rule, with the charge 0 or −1. In each charge that it held, it also relaxed any new form among the lowest two that another learned potential found from those forms and 32 or more distortions. That search had two rounds, whose starts and forms are counted together, repeats included. The second had more and other distortions, and handed up to twice as many forms to r²SCAN. HSE06 relaxed the lowest of them and further starts, with the charge 0 or −1. Each charge's lowest state was then solved again, in every functional, with a free spin and a search for lower electronic states. A charge counts only if it stays at the defect. Its periodic images are removed by this study's own solution of Komsa and Pasquarello's model, with a Gaussian charge and a fitted dipole between layers of calculated permittivity, lined up at the far atoms. As a check, HSE06 relaxed each state again in a cell of twice the area, without that search. A layer's band edges are calculated apart, in the same functional on a k-mesh, and lined up by the potential at its inner atoms. They are the bulk material's, and lack a thin layer's confinement, though a monolayer's are those of the lone sheet. A crystal's have r²SCAN's shift from spin–orbit coupling, which nothing else has, and a glass's lie in the tails of its bands. No energy has vibrations or temperature.", "known_errors": "Against 10 measured levels of dangling bonds at Si and SiC under SiO₂, HSE06 was 0.58 eV off on average (28% of the gap). That failed our check, as it did no better between like cases than predicting no change. On Si its +1/0 levels were on average 0.31 eV too low (28%), and its 0/−1 levels 0.13 eV too high (12%). On SiC those of a C adatom over a second-layer C, which may not be the measured centre, were 2.01 eV too high (62%). On the hollow site, which was tried afterwards, its +1/0 level was 0.43 eV too low (13%), and its 0/−1 level 0.92 eV too high (28%). Against 46 measured levels of main-group defects in bulk crystals, placed in the middle of such stacks' channels, HSE06 gave a value for 43, and was 0.13 eV off on average (7% of the gap). That missed our marks, but beat predicting no change between like cases. Against 24 measured levels of transition metals placed likewise, HSE06 was 0.18 eV off on average (13% of the gap). That passed our check. Against 9 measured levels in insulators, which are less surely assigned, HSE06 gave a value for 7, and was 0.54 eV off on average (8% of the insulator's calculated gap), mostly too low. That missed our marks, but beat predicting no change between like cases. Against 36 measured valence offsets at insulators, HSE06 was 0.73 eV off on average (36% of their size), mostly too low. That missed our marks, but beat predicting no change between like cases. HSE06's isotropic hyperfine couplings were a median of 22% from 9 measured ones. That missed our marks, but beat predicting no change between like cases. This stack's HSE06 barrier for holes from 4H-SiC into amorphous SiO₂, at its (0001) face, is 0.30 eV (11%) under the median of 4 laboratories' measurements, which span 1.1 eV. This stack's HSE06 barrier for electrons from the valence edge of 4H-SiC into amorphous SiO₂, at its (0001) face, is 1.05 eV (18%) under one laboratory's measurement. A 4×4 k-mesh moved r²SCAN's formation energies of seven defects by up to 0.03 eV (about 1%) in a stack on Si that is 12 Å wide, and a Si vacancy's by 0.18 eV (about 5%) in one of 11 Å. The search for forms had one round unless the method says two, and it can miss a lower one, above all in a glass. After one round, a harder search put some charge over 0.1 eV lower in r²SCAN in 18 of 70 random defects, by 0.55 eV on average (19% of those formation energies) and up to 1.3. After two, a third round did so in 8 of 50 others, by 0.47 eV on average (23% of those formation energies) and up to 1.0. A state with fewer than two unpaired electrons had our DFT code's light search for lower electronic states, and its standard one lowered none of 180 such states. In 139 defects, VASP's r²SCAN levels on the same structures differed by 0.02 eV on average (0.8% of the first layer's HSE06 gap).", "notes": ["The clean stack has this site as it stands, so the formation energies are only those of charging or reshaping it.", "None of the other charges that were tried gave HSE06 a deep level in that range. This cell can't show a shallow level.", "The defect may have further levels in its own layer's wider gap, since a charge whose orbital lies in the bands of 4H-SiC can't be kept on it here."], "conventions": "Edges, levels and orbitals count from each functional's own valence edge of 4H-SiC, where that layer comes nearest to the defect. A formation energy has the Fermi level there. Atoms keep their numbers in the clean stack. The near atoms' places count from the defect's centre, with z across the layers. Each is at its periodic image nearest that, so a bond may cross the cell's edge. An IAO charge is an atom's charge in our DFT code's intrinsic atomic orbitals.", "the_site_in_the_clean_stack_in_HSE06": {"atoms": [{"atom": "Si201", "bonds_angstrom": ["O 1.587", "O 1.608", "O 1.612", "O 1.617"], "bond_angles_degrees": [104.5, 105.8, 106.7, 108.6, 110.4, 120.6], "iao_charge": 1.81}]}, "band_edges_eV": {"HSE06": {"4H-SiC": {"valence": 0.0, "conduction": 3.13}, "amorphous SiO₂": {"valence": -2.58, "conduction": 4.89}}, "HISS": {"4H-SiC": {"valence": 0.0, "conduction": 3.67}, "amorphous SiO₂": {"valence": -2.94, "conduction": 5.6}}, "TASK": {"4H-SiC": {"valence": 0.0, "conduction": 2.96}, "amorphous SiO₂": {"valence": -2.37, "conduction": 6.13}}, "r²SCAN": {"4H-SiC": {"valence": 0.0, "conduction": 2.6}, "amorphous SiO₂": {"valence": -2.16, "conduction": 4.2}}, "G₀W₀ from HSE06, in the bulk crystal, on HSE06's scale, with no like correction to the defect's levels": {"known_error": "G₀W₀'s edges aren't shown to be better than the hybrids'. It has no vertex terms or vibrations, its gap of Si is 1.41 eV, or 26% over the 1.12 measured at room temperature, and a start from r²SCAN made seven crystals' gaps 6 to 15% narrower.", "4H-SiC": {"valence": -0.68, "conduction": 3.01}}}, "lowest held charges as the Fermi level rises through the gap of 4H-SiC": {"HSE06": ["0"], "HISS": ["0"], "TASK": ["0"], "r²SCAN": ["0"]}, "charge_states": [{"charge": "0", "formation_energy_eV": {"HSE06": 0.0, "HISS": 0.0, "r²SCAN": 0.0}, "in_HSE06": {"net_spin_moment_mu_B": 0, "atoms": [{"atom": "Si201", "bonds_angstrom": {"O266": 1.587, "O222": 1.608, "O245": 1.612, "O237": 1.617}, "bond_angles_degrees": [104.6, 105.8, 106.7, 108.6, 110.4, 120.6], "iao_charge": 1.81, "iao_charge_in_the_clean_stack": 1.81}], "largest_move_of_a_host_atom_angstrom": {"within 5 Å": 0.01, "beyond": 0.01}, "included_correction_for_periodic_images_eV": 0.0, "near_atoms_angstrom": {"Si201": [0.0, 0.0, 0.0], "O266": [0.59, -1.47, -0.14], "O222": [0.48, 0.68, 1.38], "O245": [-1.61, -0.1, 0.1], "O237": [0.69, 0.89, -1.16], "C15": [0.16, 0.39, 2.76], "Si200": [1.43, 2.32, -0.98], "Si207": [0.18, -2.75, -1.01], "Si202": [-2.68, 0.94, 0.77], "O272": [-2.12, 2.37, 0.25], "H186": [-2.02, -1.88, 1.61], "O251": [0.52, 3.17, 0.04], "H188": [0.98, -2.6, 1.65], "O268": [-0.95, -2.36, -2.09], "H185": [3.08, -0.4, 1.64], "Si215": [-0.91, 3.35, 0.77], "Si28": [-0.32, -1.38, 3.29]}}, "change of HSE06's formation energy in a cell of twice the area, eV": 0.0}], "charges_tried_and_not_held": {"HSE06": {"−1": "an electron lay in the stack's own empty states, wholly or in part"}, "r²SCAN": {"−1": "an electron lay in the stack's own empty states, wholly or in part"}}, "run_times": ["r²SCAN relaxation in our DFT code, 6 runs (280 atoms): 40 to 737 s each on 16 vCPUs (AMD EPYC, AMD EPYC 9755, Intel Xeon, Intel Xeon Platinum 8488C).", "search of the defect's forms with the learned potential PET-MAD, 2 runs (280 atoms): 285 to 403 s each on 16 vCPUs (AMD EPYC).", "r²SCAN single point with a search for lower states in our DFT code, 2 runs (280 atoms): 90 to 163 s each on 16 vCPUs (AMD EPYC, Intel Xeon 6975P-C).", "r²SCAN rough single points on the proposed forms in our DFT code, 2 runs (280 atoms): 61 to 73 s each on 16 vCPUs (AMD EPYC, Intel Xeon).", "relaxations with a learned potential, and not DFT, 2 runs (280 atoms): 8 to 11 s each on one shared H100.", "HSE06 relaxation in our DFT code, 3 runs (280 atoms): 229 to 2,426 s each on 16 vCPUs (AMD EPYC).", "HSE06 single point with a search for lower states in our DFT code (280 atoms): 31 s on one H200.", "HSE06 single point with a search for lower states in our DFT code (280 atoms): 30 s on one H100.", "HISS single point with a search for lower states in our DFT code (280 atoms): 45 s on one H100.", "HISS single point with a search for lower states in our DFT code (280 atoms): 70 s on one H200.", "TASK single point with a search for lower states in our DFT code (280 atoms): 12 s on one H100.", "TASK single point with a search for lower states in our DFT code (280 atoms): 89 s on 16 vCPUs (AMD EPYC).", "HSE06 relaxation in our DFT code (560 atoms): 70 s on one H200.", "HSE06 relaxation in our DFT code (560 atoms): 24 s on one H100."]}